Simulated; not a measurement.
{"material": "amorphous SiO₂/largely crystalline HfO₂ with an oxide layer of 50% Nd and 50% Sc", "family": "dipole layers between amorphous silica and largely crystalline hafnia", "design": {"dopant": "Sc", "codopant": "Nd", "share": 50}, "added_cations_1e14_per_cm2": {"Nd": 3.63, "Sc": 3.63}, "method": "Learned potentials made this structure. NEP89 quenched the two films, and PET-MAD relaxed them, and then, with every mass set to 25 u, melted the middle of the stack at 5000 K, held it at 3200 K for 4.5 ps, cooled it to 1400 K in 9 ps and then to 100 K, and relaxed it. r²SCAN in our DFT code at 500 eV (PAW, Γ point, dipole correction) then relaxed it for up to 12 steps, towards 0.12 eV/Å. Atoms tagged 0 stayed where the potentials put them, and those tagged 2 moved as one body. The undoped stacks' and crystalline oxides' values were calculated beforehand in our DFT code, with the same PAW files. A threshold shift is the vacuum step of a blank, which is the same stack with a layer of HfO₂, less this stack's. The learned potential is poor for open 4f shells, so it melted La in place of Nd, and only the DFT relaxation tells the two apart. There Nd is trivalent, with its 4f electrons held in the core, so their levels are left out of the gap.", "check_against_measurements": "This method missed its check: for six elements, differences between mean shifts were 0.32 V off, where 0.25 was allowed and predicting no change gives 0.44. That supports a large change's direction, and not its size. The other quantities are unchecked. No measured shift was compared for Nd. Measured with Sc alone, in other stacks: −0.05 V for a whole film of its oxide, with fixed charge taken out (Adachi et al., ECS Transactions 11(4), 157, 2007).", "limits": "There is no silicon channel, gate metal or fixed charge, and the layer was put at the interface by hand. The potentials have no explicit long-range electrostatics. PET-MAD's energies favour large dipoles more than r²SCAN's do, so it probably exaggerates differences between layers. The slab's free faces can set its gap. The melt's height is fixed by an assumed volume for each oxide, which the added thickness mostly repeats.", "note": "This is one small glass. Its step scatters from glass to glass by 0.6 to 1.2 V, depending on the layer, so only the mean of many is a prediction. A state's shares are as our DFT code divides it among the atoms, and another division would give other shares.", "caution": "Some of these results are doubtful; see the notes after them.", "zero_of_the_shifts": "The blank only adds HfO₂ to HfO₂, which should shift nothing, yet its vacuum step lies 0.26 ± 0.05 V from that of the stack with no layer, for an unknown cause. So the zero of these shifts is unsure by about that much, and those from the blank were mostly more negative than the measured ones.", "threshold_shift_of_all_cells_V": {"mean": -0.433, "standard_error": 0.063, "cells": 128, "mean_from_the_stack_with_no_layer": -0.168}, "r2SCAN": {"vacuum_step_hafnia_less_silica_eV": -0.57, "slab_gap_eV": 4.045, "highest_filled_state_shares": {"O": 0.95, "Si": 0.0, "Hf": 0.04, "Nd": 0.0, "Sc": 0.01}, "lowest_empty_state_shares": {"O": 0.34, "Si": 0.01, "Hf": 0.05, "Nd": 0.17, "Sc": 0.42}, "threshold_shift_V": -1.038, "largest_force_left_eV_per_angstrom": 0.093, "dopants": {"Nd": {"effective_coordination_number": 5.51, "oxygen_bond_angstrom": 2.407, "share_of_its_oxygens_on_Si": 0.68, "share_of_its_oxygens_on_Hf": 0.53}, "Sc": {"effective_coordination_number": 5.11, "oxygen_bond_angstrom": 2.091, "share_of_its_oxygens_on_Si": 0.15, "share_of_its_oxygens_on_Hf": 0.8}}, "Si_O_Si_bridges": 40, "oxygens_on_one_Si": 16, "O_O_bonds": 0}, "structure_from_the_learned_potentials": {"cell_angstrom": [10.5, 10.5, 29.0], "elements": "O O O Si O Si O Si O O O Si Si O Si O Si O O Si O O O Si Si O O O Si Si O Si O Si O Si O Si O Si O O Si O Si O O O O Si O O O O O O O O O O Si O Si O Si O O O O O Si O Hf Hf O Hf O O O O O O Hf O Hf Hf O Hf O Hf O O O O O Hf Hf Hf O O Hf O Hf O O O O Hf Hf O O O Hf O O O Hf O O Hf O O O Hf O O O O O O Hf O Hf O O O Hf O O Hf O O Hf O Nd O O O O Sc Sc O Nd O O O O O Nd O Sc O Sc Nd", "tags": "11101001101000111110100100000011100101010110010010110101001111001000111022211212212212111122111211121212112121212212112221222121211121221212122111111111111111111111", "positions_angstrom": [[2.266, 5.571, 9.835], [8.624, 10.28, 14.165], [4.603, 0.43, 9.933], [3.048, 6.274, 8.556], [6.142, 5.996, 10.033], [3.704, 4.766, 6.091], [3.866, 1.414, 7.602], [3.473, 10.363, 10.921], [10.344, 7.955, 12.736], [5.513, 8.206, 5.476], [10.431, 2.809, 15.406], [8.765, 9.824, 6.409], [5.03, 0.634, 8.418], [2.208, 0.648, 5.653], [10.299, 7.149, 14.249], [4.078, 9.26, 11.92], [5.682, 7.306, 9.153], [6.541, 9.5, 12.712], [8.38, 1.521, 9.964], [8.962, 6.721, 6.6], [9.173, 0.91, 16.653], [8.94, 5.704, 7.88], [10.147, 10.12, 5.565], [2.704, 2.632, 12.269], [7.987, 1.631, 8.396], [7.657, 6.452, 5.63], [0.04, 3.918, 9.037], [5.44, 9.821, 7.527], [5.764, 9.775, 5.92], [8.961, 4.293, 8.676], [4.04, 3.455, 12.733], [5.535, 8.533, 11.883], [0.216, 0.449, 9.811], [3.611, 1.467, 6.001], [2.461, 5.691, 5.488], [9.174, 2.552, 16.44], [8.666, 0.412, 7.599], [9.463, 0.69, 10.793], [1.766, 6.825, 7.735], [0.95, 9.612, 9.282], [6.324, 6.992, 7.674], [8.188, 4.462, 10.06], [7.08, 0.156, 13.729], [6.371, 1.542, 8.468], [6.106, 6.777, 6.068], [9.871, 1.521, 12.104], [8.414, 3.063, 7.746], [5.112, 5.533, 5.665], [2.388, 9.614, 9.994], [1.471, 6.856, 6.126], [6.0, 8.473, 10.262], [0.152, 8.31, 9.943], [4.819, 0.511, 5.325], [7.942, 3.302, 15.678], [8.879, 8.308, 7.005], [7.246, 5.006, 12.3], [3.632, 4.993, 7.712], [3.628, 3.132, 5.679], [5.787, 4.881, 14.79], [2.005, 3.226, 10.913], [9.629, 8.158, 11.226], [9.041, 9.692, 11.35], [1.202, 9.896, 6.071], [1.726, 8.403, 5.591], [7.525, 5.696, 10.869], [1.096, 9.805, 7.675], [4.09, 7.516, 8.755], [7.354, 10.024, 5.592], [6.466, 0.053, 15.272], [0.158, 4.915, 11.513], [1.096, 4.45, 10.285], [10.402, 6.494, 5.858], [4.038, 9.464, 23.241], [9.295, 9.459, 23.254], [5.185, 0.711, 23.675], [2.999, 9.445, 19.565], [4.113, 0.639, 19.906], [0.258, 2.459, 21.857], [9.532, 9.181, 17.828], [5.51, 5.963, 21.856], [5.181, 4.214, 23.671], [4.09, 5.704, 17.65], [4.034, 5.96, 23.241], [8.041, 2.459, 21.671], [8.205, 9.493, 19.56], [1.376, 0.711, 22.139], [7.211, 4.242, 19.963], [2.63, 6.079, 16.128], [1.248, 0.167, 15.688], [7.956, 6.194, 19.52], [0.261, 9.461, 21.858], [8.036, 5.962, 21.67], [1.673, 9.308, 17.926], [9.383, 3.063, 17.991], [9.552, 5.724, 14.177], [1.37, 7.71, 22.135], [5.182, 7.544, 17.656], [8.186, 2.404, 19.486], [6.82, 7.831, 19.894], [2.744, 0.716, 23.614], [0.389, 0.485, 18.074], [10.438, 7.705, 23.669], [2.864, 5.799, 19.521], [5.18, 7.711, 23.672], [2.901, 1.027, 11.873], [6.886, 0.738, 20.072], [7.999, 0.711, 23.632], [8.083, 9.521, 16.18], [4.035, 2.46, 23.243], [1.534, 0.576, 19.885], [2.784, 5.957, 21.652], [4.322, 2.447, 17.977], [1.372, 4.209, 22.136], [2.789, 9.472, 21.654], [3.641, 1.141, 15.495], [5.516, 9.464, 21.862], [5.489, 0.813, 18.501], [4.185, 4.285, 19.887], [2.741, 4.212, 23.61], [9.292, 2.456, 23.253], [0.256, 5.958, 21.853], [9.242, 6.199, 17.949], [7.995, 7.712, 23.627], [6.626, 4.212, 22.153], [10.438, 4.208, 23.671], [6.542, 5.903, 18.028], [2.788, 2.459, 21.653], [1.628, 4.226, 19.978], [2.742, 7.713, 23.604], [9.404, 0.706, 19.503], [0.175, 7.586, 18.455], [2.796, 4.179, 15.614], [9.29, 5.957, 23.252], [6.794, 7.914, 16.351], [7.994, 4.21, 23.627], [8.044, 9.469, 21.671], [1.989, 2.369, 15.667], [10.442, 0.708, 23.674], [1.562, 7.656, 20.006], [6.63, 0.712, 22.156], [1.603, 2.03, 17.662], [5.515, 2.461, 21.863], [6.625, 7.712, 22.153], [4.056, 7.66, 19.389], [5.593, 2.522, 15.053], [1.304, 7.012, 14.843], [1.661, 2.42, 13.532], [9.387, 8.029, 15.292], [6.824, 1.671, 13.279], [5.322, 5.158, 12.944], [5.47, 4.125, 18.484], [9.359, 7.756, 19.96], [0.317, 0.034, 13.649], [5.354, 7.089, 12.546], [7.034, 9.939, 17.949], [4.352, 9.696, 17.791], [6.764, 2.417, 18.096], [1.57, 6.209, 17.786], [9.462, 3.708, 13.011], [3.782, 7.793, 16.12], [2.829, 2.494, 19.506], [8.492, 7.029, 10.971], [3.062, 9.806, 16.217], [7.818, 5.838, 15.892]]}, "structure_after_r2SCAN": {"cell_angstrom": [10.5, 10.5, 29.0], "elements": "O O O Si O Si O Si O O O Si Si O Si O Si O O Si O O O Si Si O O O Si Si O Si O Si O Si O Si O Si O O Si O Si O O O O Si O O O O O O O O O O Si O Si O Si O O O O O Si O Hf Hf O Hf O O O O O O Hf O Hf Hf O Hf O Hf O O O O O Hf Hf Hf O O Hf O Hf O O O O Hf Hf O O O Hf O O O Hf O O Hf O O O Hf O O O O O O Hf O Hf O O O Hf O O Hf O O Hf O Nd O O O O Sc Sc O Nd O O O O O Nd O Sc O Sc Nd", "tags": "11101001101000111110100100000011100101010110010010110101001111001000111022211212212212111122111211121212112121212212112221222121211121221212122111111111111111111111", "positions_angstrom": [[2.268, 5.594, 9.836], [8.56, 10.456, 13.886], [4.562, 0.425, 9.918], [3.048, 6.274, 8.556], [6.078, 5.999, 10.042], [3.704, 4.766, 6.091], [3.866, 1.414, 7.602], [3.426, 10.336, 10.883], [10.268, 8.121, 12.534], [5.513, 8.206, 5.476], [10.35, 3.119, 15.128], [8.765, 9.824, 6.409], [5.03, 0.634, 8.418], [2.208, 0.648, 5.653], [10.203, 7.321, 14.029], [4.043, 9.215, 11.847], [5.672, 7.311, 9.133], [6.502, 9.754, 12.44], [8.38, 1.624, 9.943], [8.962, 6.721, 6.6], [9.004, 1.23, 16.299], [8.94, 5.704, 7.88], [10.147, 10.12, 5.565], [2.683, 2.627, 12.142], [7.987, 1.631, 8.396], [7.657, 6.452, 5.63], [0.04, 3.918, 9.037], [5.44, 9.821, 7.527], [5.764, 9.775, 5.92], [8.961, 4.293, 8.676], [4.04, 3.415, 12.627], [5.562, 8.632, 11.774], [0.242, 0.501, 9.789], [3.611, 1.467, 6.001], [2.461, 5.691, 5.488], [9.041, 2.863, 16.09], [8.666, 0.412, 7.599], [9.459, 0.771, 10.724], [1.766, 6.825, 7.735], [0.918, 9.635, 9.257], [6.324, 6.992, 7.674], [8.164, 4.491, 10.044], [7.062, 0.429, 13.407], [6.371, 1.542, 8.468], [6.106, 6.777, 6.068], [9.859, 1.604, 12.024], [8.414, 3.063, 7.746], [5.112, 5.533, 5.665], [2.336, 9.562, 9.993], [1.471, 6.856, 6.126], [6.02, 8.519, 10.163], [0.057, 8.346, 9.802], [4.819, 0.511, 5.325], [7.871, 3.584, 15.205], [8.879, 8.308, 7.005], [7.223, 5.066, 12.283], [3.632, 4.993, 7.712], [3.628, 3.132, 5.679], [5.582, 5.048, 14.601], [2.062, 3.207, 10.754], [9.521, 8.247, 11.061], [8.935, 9.775, 11.148], [1.202, 9.896, 6.071], [1.726, 8.403, 5.591], [7.494, 5.726, 10.839], [1.096, 9.805, 7.675], [4.09, 7.516, 8.755], [7.354, 10.024, 5.592], [6.363, 0.354, 14.906], [0.189, 4.89, 11.497], [1.102, 4.449, 10.261], [10.402, 6.494, 5.858], [3.726, 9.723, 22.776], [8.982, 9.718, 22.788], [4.872, 0.97, 23.21], [2.758, 9.68, 19.136], [3.817, 0.93, 19.421], [-0.054, 2.718, 21.392], [9.331, 9.462, 17.434], [5.198, 6.222, 21.391], [4.868, 4.472, 23.206], [3.899, 5.97, 17.289], [3.722, 6.219, 22.776], [7.728, 2.718, 21.206], [7.966, 9.764, 19.124], [1.064, 0.97, 21.674], [6.893, 4.484, 19.502], [2.527, 6.317, 15.758], [1.107, 0.44, 15.417], [7.714, 6.427, 19.05], [-0.051, 9.719, 21.393], [7.724, 6.221, 21.205], [1.482, 9.529, 17.499], [9.105, 3.427, 17.625], [9.494, 5.889, 13.976], [1.058, 7.968, 21.67], [5.042, 7.79, 17.325], [7.881, 2.66, 19.02], [6.531, 8.068, 19.338], [2.432, 0.974, 23.149], [0.181, 0.722, 17.678], [10.126, 7.964, 23.204], [2.602, 6.053, 19.09], [4.868, 7.97, 23.207], [2.833, 0.989, 11.833], [6.574, 1.016, 19.603], [7.686, 0.97, 23.167], [7.918, 9.741, 15.831], [3.723, 2.719, 22.778], [1.242, 0.783, 19.468], [2.471, 6.216, 21.187], [4.039, 2.737, 17.504], [1.06, 4.468, 21.671], [2.477, 9.73, 21.189], [3.567, 1.325, 15.211], [5.204, 9.723, 21.397], [5.211, 1.079, 18.03], [3.91, 4.519, 19.445], [2.429, 4.471, 23.145], [8.98, 2.715, 22.788], [-0.057, 6.217, 21.388], [9.011, 6.429, 17.496], [7.683, 7.97, 23.162], [6.314, 4.47, 21.688], [10.125, 4.467, 23.206], [6.35, 6.109, 17.545], [2.476, 2.717, 21.188], [1.341, 4.506, 19.529], [2.429, 7.972, 23.139], [9.119, 0.985, 19.063], [-0.066, 7.816, 17.992], [2.653, 4.43, 15.232], [8.978, 6.216, 22.787], [6.64, 8.162, 15.96], [7.682, 4.469, 23.162], [7.732, 9.727, 21.206], [1.918, 2.601, 15.4], [10.13, 0.967, 23.209], [1.274, 7.901, 19.556], [6.318, 0.971, 21.691], [1.348, 2.317, 17.342], [5.202, 2.72, 21.398], [6.313, 7.971, 21.688], [3.794, 7.897, 19.002], [5.529, 2.675, 14.73], [1.236, 7.356, 14.536], [1.575, 2.492, 13.333], [9.276, 8.211, 15.038], [6.89, 1.95, 12.953], [5.23, 5.266, 12.754], [5.198, 4.386, 18.019], [9.082, 7.998, 19.495], [0.274, 0.088, 13.426], [5.502, 7.213, 12.497], [6.815, 10.214, 17.522], [4.173, 9.892, 17.42], [6.504, 2.657, 17.549], [1.364, 6.465, 17.341], [9.339, 3.768, 12.962], [3.686, 8.026, 15.733], [2.574, 2.778, 19.068], [8.422, 7.079, 10.864], [2.924, 9.98, 15.846], [7.622, 6.094, 15.476]]}, "notes_on_the_results": {"known_limit": "Where our DFT code holds a lanthanide's 4f shell in the core, it uses pslibrary's PAW files with an added f projector. That projector was set by agreement with VASP, so a repeat in VASP isn't wholly independent. "}, "run_times": ["melt and quench of 2 cells with the learned potential PET-MAD, 64 runs (164 atoms): 2,202 to 6,378 s each on 4 vCPUs (AMD EPYC, Intel Xeon).", "r²SCAN relaxation in our DFT code, 128 runs (164 atoms): 132 to 704 s each on 16 vCPUs (AMD EPYC, Intel Xeon).", "HSE06 single point in our DFT code, 4 runs (164 atoms): 435 to 778 s each on 16 vCPUs (AMD EPYC)."]}